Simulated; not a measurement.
{"title": "A matched pair for the selective deposition of Mo: Mo(NtBu)₂(NMe₂)₂, with BuSH as the inhibitor, on TiN(100) and on SiO₂", "precursor": "Mo(NtBu)₂(NMe₂)₂ [bis(tert-butylimido)bis(dimethylamido)molybdenum]", "inhibitor": "BuSH [butanethiol]", "co-reactant": "H₂ [hydrogen]", "series": ["Selective deposition: each precursor, after BuSH [butanethiol], on two surfaces. The first is bare TiN(100), and the second is amorphous SiO₂ with 4.1 OH per nm²", "Selective deposition: Mo(NtBu)₂(NMe₂)₂ [bis(tert-butylimido)bis(dimethylamido)molybdenum], after each inhibitor, on two surfaces. The first is bare TiN(100), and the second is amorphous SiO₂ with 4.1 OH per nm²"], "method": "Plane-wave PAW DFT, on periodic slabs. Learned potentials quenched any glass and proposed the poses and paths, and r²SCAN+rVV10 refined the lowest, so it gives the structures, bond lengths and charges. The other functionals' energies are single points on those structures, with hybrids only where the slab has a gap. A lower pose or path may exist, and only a few sorts of first reaction were searched. On a layer those were up to three sorts at what is left of the surface, and one attack on the inhibitor.", "known_errors": "Such calculations failed our test of whether they predict a measured selectivity. A kinetic rule, which we fixed beforehand, turned their energies into a call of growth on one surface, on the other, or with no selectivity. It was right for 22 of 50 published cases (44%), where always saying “no selectivity” is right for 25. Of the 25 selective cases it got 6 and had 3 backwards, and it called 9 of the other 25 selective. Where all the functionals agreed it was right for 19 of 38. On 24 further cases it got 11, as does that same guess. This tests the slabs, the energies and that rule together, and says nothing of any one energy's accuracy. The simpler comparisons of rates that are given here weren't tested themselves, and neither they nor the methods' agreement should be read as a forecast of whether or where a film grows. Each surface is one small, ideal patch, which is taken to stay as it is. A rate is that of the most reactive site that was found, however scarce, so a face with few such sites can seem as reactive as one with many. Steps, grain boundaries, dirt, later reactions, the precursor's decomposition in the gas and the growth of nuclei are left out, so a ratio of first steps' rates isn't a film's selectivity. This method's transition states missed our check against measurements: r²SCAN+rVV10 put 18 of 19, mostly of small molecules on silicon and metals, lower against the gas than experiments do, and was off by 0.38 eV on average (76% of their mean size, or 3.7 decades in a rate at 250 °C), and rev-vdW-DF2 by 0.30 eV (59%). A second check judged r²SCAN+rVV10's mean errors by pass marks that we fixed beforehand. Its measurements are mostly of small molecules, and its desorptions mostly of weakly bound ones, near 200 K. The 55 free-energy barriers to desorption from metals were 22% off, mostly too high, which passes, but is no better than guessing one value for all (rev-vdW-DF2 was 30% off, mostly too low, and misses). Without Au and Ag r²SCAN+rVV10's error is 32%, which would miss. The 31 on bare oxides and graphite were 18% off, which passes (rev-vdW-DF2 was 29% off, and misses). The 20 prefactors of desorption were 1.5 decades off, mostly too high, which only just passes, but is no better than guessing one value for all. The 16 free-energy barriers to a first reaction on metals were 26% off, mostly too low, which misses (rev-vdW-DF2 was 26% off, mostly too low, and misses). The 14 free-energy barriers to a layer's decomposition on metals were 51% off, mostly too high, which misses, and is no better than guessing one value for all (rev-vdW-DF2 was 50% off, and misses). The worst was four times too high, in a perfect layer that left its fragments no free site, and 3 more layers gave no value. The 10 chances that a precursor reacts at a collision were 4.2 decades off, too high in 8, which misses, and is no better than guessing one value for all (rev-vdW-DF2 was 4.0 decades off, too high in 8, and misses). About half of those references are our estimates from the dose that saturates a face, whereas the calculation is for its best site. The 12 chances that H₂ or CH₄ reacts at a collision with a metal were 1.6 decades off, too high in 12, which passes (rev-vdW-DF2 was 1.0 decades off, too high in 10, and passes). The 43 full layers' densities were 27% off, which misses. On metals the outcome was right for 42 of 43 molecules that react on heating, and 18 of 27 that leave whole, which misses. Another 5 of its slowest cases hadn't ended. No rate was checked for a precursor of Mo, Ru or Hf, on a native oxide, or for any precursor on a layer. The SiO₂ slab isn't in its lowest form. The values here count from the slab as it was prepared, unless they say otherwise.", "definitions": "Energies are electronic ones, in eV, with no zero-point term. A binding energy, a top and a reaction energy count from the surface and the molecule apart, and are negative where they lie lower. A reaction's top is its highest saddle, or what stands in for one, and its products may lie higher still. Its barrier is that top above the whole molecule's bound state, as it's given. No barrier was searched between that state and the gas or a path's start, so the desorption barrier is taken as the binding's size. A reaction's values are those of the site where its path was followed, and its product may lie lower at another. A table of the fastest reaction's rates takes each method's own fastest at each temperature. But on a layer each reaction's way in from the gas was followed too, and gives the top where it's the harder step. A layer's loss counts from the intact layer, with any co-reactant apart. It's that of one of the better-held molecules, so a weaker one may go sooner, and the last ones later. A method that has no value for it is given r²SCAN+rVV10's in the fates. Those and the uptakes are a freshly dosed layer's, before any co-reactant. A star marks what is bound to the surface, and ·H a molecule or ligand that has taken up a hydrogen.", "rates": {"about": "Rates are by transition-state theory, from each named method's energies on r²SCAN+rVV10's structures, with a value for each temperature. The spread is the range of the methods' logarithms. rev-vdW-DF2 and optB88-vdW are close kin, so their agreement shows little. Gases are ideal, with their translation, rigid rotation, symmetry number and spin. Calculated vibrations are r²SCAN+rVV10's harmonic ones, of the whole molecule and of the surface's light atoms that it engages. A small imaginary one counts as real, and any under 50 cm⁻¹ is raised to that. Estimated vibrations come from a rule of ours, which turns a gas's rigid motions into soft vibrations and is fitted to calculated ones, so their prefactors are only typical ones. On 919 calculated states, most of them outside that fit, it misses the free energy's thermal part by 12% on average (about 13-fold in a rate at 280 °C), and by far more with bulky ligands, so it's shifted to match a like calculated state where there is one. For a bulky precursor that is bonded or reacting on an insulator's layer, that shift instead comes from fits of ours to how tightly its structure is held, made on about 4,000 calculated states. With each face left out in turn, they miss those states' thermal part by 5% on average (about threefold in a rate at 250 °C). They're less sure in the most crowded states, and at a top that is no saddle. On a conductor's layer the same fits are used, and are less sure, since they were made on insulators. They're corrected there by half of their mean miss on the clean face, for that precursor or else for others. Every site is taken to cover 0.2 nm², to match the calculated one, to ignore its neighbours and to trap each molecule that strikes it while it's empty. Desorption follows from that by detailed balance. “At once” marks a constant over kT/h, about 10¹³ s⁻¹, where this theory fails and no spread is given. A reaction's rate is how fast an unreacted site is converted for good, if that were its only reaction. A product can fall back until its by-product leaves, or until a further step uses it up, which is assumed to take a second. Only the time that a site spends unreacted is counted, so a rate can exceed that step's. A reaction with no barrier, whose product lies below the bound molecule, is taken straight from the gas, with no wait as that molecule, so its rate is an upper limit. A layer's group that leaves as a molecule counts as lost only once it's in the gas. An H atom that splits off an arriving molecule on a metal is assumed not to return. The rate includes the wait for a molecule, so it can't exceed the collisions, and methods that all reach that limit may still differ on the barrier. Tunnelling, other conformers and a weakly bound molecule's free gliding are left out, so the spread isn't the whole error. These are single steps on an ideal face, and not rates of growth.", "celsius": [150, 250, 350], "pressures_Pa": {"precursor": 10, "inhibitor": 100, "co-reactant": 100}}, "surfaces": {"TiN(100)": {"is": "bare TiN(100)", "work_function_eV": {"r²SCAN+rVV10": 2.78}}, "SiO₂": {"is": "amorphous SiO₂ with 4.1 OH per nm²", "note": "This is one patch of 1.5 nm² of one glass, whose sites differ from each other and from other patches'. It has strained small rings, and hollows about 5 Å deep.", "slab's_band_edges_from_the_vacuum_eV": {"r²SCAN+rVV10": {"highest_filled": -8.15, "lowest_empty": -1.93}, "HSE06-D3(BJ)": {"highest_filled": -9.09, "lowest_empty": -1.75}}}}, "precursor_on_the_clean_surfaces": {"TiN(100)": {"cell": "1.78 nm², 160 atoms before the gas, 3×3 k-points and 510 eV", "whole_molecule": {"held_by": "4 bonds between its N and the face's Ti and 1 bond between its Mo and the face's N", "shortest_distances_Å": {"its N to the face's Ti": 1.93, "its Mo to the face's N": 2.06}, "its_most_stretched_bond": "Mo–N, by 16%", "bader_charge_of_the_bound_molecule_e": -1.49, "binding_energy_eV": {"r²SCAN+rVV10": -4.38, "rev-vdW-DF2": -3.51, "optB88-vdW": -3.94, "spread": "0.87 eV (20%)"}, "vibrations": "calculated", "desorption": {"log10_prefactor_per_second_at_250_C": 24.7, "log10_rate_constant_per_second": {"r²SCAN+rVV10": [-26.5, -16.7, -10.1], "rev-vdW-DF2": [-16.2, -8.3, -3.0], "optB88-vdW": [-21.3, -12.5, -6.5], "spread": [10.3, 8.4, 7.1]}}}, "fastest_reaction_by_r²SCAN+rVV10_at_250_C": {"equation": "Mo(NtBu)₂(NMe₂)₂ → Mo(NtBu)₂(NMe₂)* + NMe₂*", "doubts": ["Some of these results are doubtful; see the notes after them."], "sort": "scission of its Mo–NMe₂ bond", "lengths_at_its_top_Å": {"Mo–N, parting": 3.7}, "bader_charge_of_the_gas's_atoms_at_its_end_e": -1.53, "reaction_energy_eV": {"r²SCAN+rVV10": -4.17, "rev-vdW-DF2": -3.3, "optB88-vdW": -3.75, "spread": "0.87 eV (21%)"}, "vibrations": "calculated", "log10_prefactor_per_second_at_250_C": 13.6, "notes_on_the_results": {"doubts": ["By r²SCAN+rVV10 at 250 °C its product mostly falls back, so its rate rests on the assumed further step, and would be higher if that is quicker."]}}, "other_reactions": [{"equation": "Mo(NtBu)₂(NMe₂)₂ → C₁₂H₂₉MoN₄* + H*, by C–H scission, with the H going to the face's N", "doubts": ["Some of these results are doubtful; see the notes after them."], "r²SCAN+rVV10": {"reaction_energy_eV": -2.49}, "notes_on_the_results": {"doubts": ["At 250 °C its product mostly falls back.", "Its product is only a shoulder just past the saddle, and no settled form of it was found."]}}]}, "SiO₂": {"cell": "1.45 nm², 101 atoms before the gas, 1×1 k-points and 540 eV", "whole_molecule": {"held_by": "2 hydrogen bonds between its N and the face's H", "shortest_distances_Å": {"its N to the face's H": 1.77}, "bader_charge_of_the_bound_molecule_e": 0.15, "binding_energy_eV": {"r²SCAN+rVV10": -1.36, "rev-vdW-DF2": -1.24, "optB88-vdW": -1.6, "HSE06-D3(BJ)": -1.43, "ωB97M-V": -1.3, "spread": "0.36 eV (26%)"}, "vibrations": "calculated", "desorption": {"log10_prefactor_per_second_at_250_C": 21.2, "log10_rate_constant_per_second": {"r²SCAN+rVV10": [6.0, 8.9, 10.9], "rev-vdW-DF2": [7.5, 10.1, 11.9], "optB88-vdW": [3.1, 6.6, 8.9], "HSE06-D3(BJ)": [5.2, 8.3, 10.3], "ωB97M-V": [6.7, 9.5, 11.4], "spread": [4.4, 3.5, 3.0]}}}, "fastest_reaction_by_r²SCAN+rVV10_at_250_C": {"equation": "O–H* + Mo(NtBu)₂(NMe₂)₂ → O–Mo(NtBu)₂(NMe₂)* + HNMe₂", "doubts": ["Some of these results are doubtful; see the notes after them."], "sort": "exchange of its NMe₂ with the face's O–H", "reaction_energy_with_the_by_product_in_the_gas_eV": {"r²SCAN+rVV10": -1.48, "rev-vdW-DF2": -1.34, "optB88-vdW": -1.65, "HSE06-D3(BJ)": -1.62, "ωB97M-V": -1.53, "spread": "0.31 eV (21%)"}, "desorption_barrier_of_the_by_product_eV": {"r²SCAN+rVV10": 0.76, "rev-vdW-DF2": 0.64, "optB88-vdW": 0.73, "HSE06-D3(BJ)": 0.6, "ωB97M-V": 0.75, "spread": "0.16 eV (21%)"}, "vibrations": "calculated", "notes_on_the_results": {"doubts": ["No barrier was found on the path to its product, so its rate is an upper limit."]}}, "other_reactions": [{"equation": "O–H* + Mo(NtBu)₂(NMe₂)₂ → O–Mo(NtBu)(NHtBu)(NMe₂)₂*", "doubts": ["Some of these results are doubtful; see the notes after them."], "r²SCAN+rVV10": {"reaction_energy_eV": -1.75}, "notes_on_the_results": {"doubts": ["At 250 °C its product mostly falls back.", "Another proposed path, which might be lower, came to nothing in DFT."]}}]}}, "inhibitor_on_the_clean_surfaces": {"TiN(100)": {"cell": "1.16 nm², 104 atoms before the gas, 3×3 k-points and 510 eV", "whole_molecule": {"held_by": "1 bond between its S and the face's Ti", "shortest_distances_Å": {"its S to the face's Ti": 2.68}, "bader_charge_of_the_bound_molecule_e": -0.04, "binding_energy_eV": {"r²SCAN+rVV10": -1.06, "rev-vdW-DF2": -0.93, "optB88-vdW": -1.07, "spread": "0.14 eV (13%)"}, "vibrations": "calculated", "desorption": {"log10_prefactor_per_second_at_250_C": 17.6, "log10_rate_constant_per_second": {"r²SCAN+rVV10": [6.0, 8.3, 9.8], "rev-vdW-DF2": [7.6, 9.6, 10.8], "optB88-vdW": [5.9, 8.2, 9.7], "spread": [1.7, 1.4, 1.1]}}}, "fastest_reaction_by_r²SCAN+rVV10_at_250_C": {"equation": "BuSH → SBu* + H*, by S–H scission, with the H going to the face's N", "doubts": ["Some of these results are doubtful; see the notes after them."], "sort": "scission of its S–H bond at the face's N", "lengths_at_its_top_Å": {"S–H, parting": 1.55, "H–N, forming": 1.45}, "bader_charge_of_the_gas's_atoms_at_its_end_e": -0.27, "vibrations": "calculated and estimated", "log10_prefactor_per_second_at_250_C": 13.4, "notes_on_the_results": {"doubts": ["By r²SCAN+rVV10 at 250 °C its H could return within a second, so its rate holds only if that H is carried off."]}}, "other_reactions": [{"equation": "BuSH → SBu* + H*, by S–H scission, on the face's metal atoms"}, {"equation": "BuSH → SH* + C₄H₉*"}]}, "SiO₂": {"cell": "1.45 nm², 101 atoms before the gas, 1×1 k-points and 540 eV", "whole_molecule": {"held_by": "2 hydrogen bonds between its S and the face's H", "shortest_distances_Å": {"its S to the face's H": 2.17}, "bader_charge_of_the_bound_molecule_e": 0.09, "binding_energy_eV": {"r²SCAN+rVV10": -0.94, "rev-vdW-DF2": -0.9, "optB88-vdW": -1.14, "HSE06-D3(BJ)": -1.03, "ωB97M-V": -0.94, "spread": "0.24 eV (26%)"}, "vibrations": "calculated", "desorption": {"log10_prefactor_per_second_at_250_C": 17.4, "log10_rate_constant_per_second": {"r²SCAN+rVV10": [7.6, 9.5, 10.8], "rev-vdW-DF2": [8.1, 9.9, 11.1], "optB88-vdW": [5.2, 7.5, 9.1], "HSE06-D3(BJ)": [6.5, 8.6, 10.0], "ωB97M-V": [7.6, 9.5, 10.8], "spread": [2.9, 2.4, 2.0]}}}, "fastest_reaction_by_r²SCAN+rVV10_at_250_C": {"equation": "OH* + BuSH → SBu* + H₂O", "sort": "condensation of its S–H with the face's O–H group", "lengths_at_its_top_Å": {"S–H, parting": 1.68, "Si–O, parting": 1.74, "H–O, forming": 1.16, "Si–S, forming": 2.47}, "desorption_barrier_of_the_by_product_eV": {"r²SCAN+rVV10": 0.2, "rev-vdW-DF2": 0.06, "optB88-vdW": 0.13, "HSE06-D3(BJ)": 0.06, "ωB97M-V": 0.17, "spread": "0.14 eV (70%)"}, "vibrations": "calculated", "log10_prefactor_per_second_at_250_C": 11.9}, "other_reactions": [{"equation": "BuSH → SBu* + H*, by S–H scission, opening one of the face's Si–O bonds", "notes_on_the_results": {"doubts": ["At 250 °C its product mostly falls back.", "A path with a saddle 0.12 eV lower was passed over, for its poorer product or its other stages."]}}]}}, "inhibitor_layers": {"TiN(100)": {"form": "a layer of C₄H₉S from BuSH, held by S–Ti bonds (BuSH → C₄H₉S* + ½ H₂)", "doubts": ["Some of these results are doubtful; see the notes after them."], "molecules_in_the_cell": 10, "molecules_per_nm2": 5.6, "height_Å": 7.6, "bonds_to_the_face": {"S–Ti": {"for_each_molecule": 1.8, "mean_Å": 2.59}}, "share_of_the_face_hidden_from_above": 1.0, "widest_opening_from_above_Å": 0.1, "widest_opening_with_one_missing_Å": 0.3, "energy_of_adding_the_first_eV": {"r²SCAN+rVV10": -1.57, "rev-vdW-DF2": -1.33, "optB88-vdW": -1.49, "spread": "0.24 eV (15%)"}, "loss_by_heat": {"equation": "C₄H₉S* → C₄H₉* + S*", "doubts": ["Like thiolates on this face pass their alkyl to a neighbour's S, over far lower tops. No such path was calculated here, so the layer may go sooner than this.", "Some of these results are doubtful; see the notes after them."], "reaction_energy_eV": {"r²SCAN+rVV10": 2.25, "rev-vdW-DF2": 2.47, "optB88-vdW": 2.38, "spread": "0.22 eV (10%)"}, "vibrations": "calculated and estimated", "notes_on_the_results": {"doubts": ["By r²SCAN+rVV10 at 250 °C its product mostly falls back, so its rate of crossing is an upper limit on its decomposing by this path.", "A stretch of its way has no located saddle, and a higher one may lie there.", "In C₄H₉S* → C₄H₉* + S* nothing was followed to the gas. Its products lie where the path ended, which may be far above their lowest places. So the molecule may decompose nearly as fast as it crosses that top.", "The layer is crowded, in that its weakest molecule gains up to 0.6 eV less than a lone one in r²SCAN+rVV10. Any one molecule's loss can relieve that, so a fast loss may only thin the layer."]}}, "loss_by_H₂": {"equation": "C₄H₉S* + H₂ → BuSH + H* (one of its paths)", "doubts": ["Some of these results are doubtful; see the notes after them."], "vibrations": "calculated", "notes_on_the_results": {"doubts": ["A stretch of its way has no located saddle, and a higher one may lie there.", "This is of H₂'s binding. No bound state of the whole molecule was found.", "The layer is crowded, in that its weakest molecule gains up to 0.6 eV less than a lone one in r²SCAN+rVV10. Any one molecule's loss can relieve that, so a fast loss may only thin the layer."]}}, "notes_on_the_results": {"doubts": ["The program warned of the cell with 8 molecules (density in vacuum).", "The program warned of the cell with 10 molecules (density in vacuum).", "The program warned of the cell with 11 molecules (density in vacuum)."]}}, "SiO₂": {"form": "a layer of C₄H₉S from BuSH, held by S–Si bonds, in place of some of the face's OH (BuSH + OH* → C₄H₉S* + H₂O)", "molecules_in_the_cell": 5, "molecules_per_nm2": 3.4, "height_Å": 3.5, "bonds_to_the_face": {"S–Si": {"for_each_molecule": 1.0, "mean_Å": 2.11}}, "share_of_the_face_hidden_from_above": 0.94, "widest_opening_from_above_Å": 1.6, "widest_opening_with_one_missing_Å": 2.4, "face's_protons_left_in_the_cell": {"O–H": 1}, "energy_of_adding_the_first_eV": {"r²SCAN+rVV10": 0.24, "rev-vdW-DF2": 0.19, "optB88-vdW": 0.06, "HSE06-D3(BJ)": 0.06, "ωB97M-V": 0.2, "spread": "0.18 eV (75%)"}, "notes_on_the_results": {"doubts": ["By r²SCAN+rVV10 this form wouldn't be taken up in 100 s at 100 Pa and then stay for a second, between 100 and 300 °C, so the layer may not form.", "At 200 °C, with the inhibitor at 100 Pa and what it gives off at 0.1 Pa, this layer's free energy is about 1.7 eV a cell above that of the clean face, by r²SCAN+rVV10 and a lone molecule's thermal terms. So it would fill only with more of the inhibitor, or less of that gas."]}}}, "precursor_on_a_full_layer": {"TiN(100)": {"cell": "1.78 nm², with 300 atoms in the slab and its layer, 2×2 k-points and a cutoff of 510 eV", "not_searched": ["The clean face's reaction Mo(NtBu)₂(NMe₂)₂ → C₁₂H₂₉MoN₄* + H*, by C–H scission, with the H going to the face's N wasn't searched here."], "whole_molecule": {"held_by": "no bond or hydrogen bond, going by distances", "shortest_distances_Å": {"its H to an inhibitor's H": 2.22}, "height_of_its_Mo_above_the_undisturbed_layer's_highest_heavy_atom_Å": 4.5, "bader_charge_of_the_bound_molecule_e": 0.01, "binding_energy_eV": {"r²SCAN+rVV10": -0.59, "rev-vdW-DF2": -0.5, "optB88-vdW": -0.82, "spread": "0.32 eV (54%)"}, "vibrations": "estimated", "desorption": {"log10_rate_constant_per_second": {"r²SCAN+rVV10": ["at once", "at once", "at once"], "rev-vdW-DF2": ["at once", "at once", "at once"], "optB88-vdW": [11.2, 12.9, "at once"]}}}, "notes_on_the_results": {"doubts": ["The search met a form of the layer that lies 0.61 eV below the one that it was given, and its energies count from that."]}}, "SiO₂": "It wasn't calculated, since this layer isn't shown to stay at any of these temperatures, by any of the methods."}, "precursor_on_a_layer_with_one_molecule_missing": {"TiN(100)": {"cell": "1.78 nm², with 286 atoms in the slab and its layer, 2×2 k-points and a cutoff of 510 eV", "not_searched": ["The clean face's reaction Mo(NtBu)₂(NMe₂)₂ → C₁₂H₂₉MoN₄* + H*, by C–H scission, with the H going to the face's N wasn't searched here."], "whole_molecule": {"held_by": "no bond or hydrogen bond, going by distances", "shortest_distances_Å": {"its H to an inhibitor's H": 2.15}, "height_of_its_Mo_above_the_undisturbed_layer's_highest_heavy_atom_Å": 3.5, "bader_charge_of_the_bound_molecule_e": 0.02, "binding_energy_eV": {"r²SCAN+rVV10": -0.72, "rev-vdW-DF2": -0.63, "optB88-vdW": -0.99, "spread": "0.36 eV (50%)"}, "vibrations": "estimated", "desorption": {"log10_rate_constant_per_second": {"r²SCAN+rVV10": [12.4, "at once", "at once"], "rev-vdW-DF2": ["at once", "at once", "at once"], "optB88-vdW": [9.3, 11.3, 12.6]}}}, "notes_on_the_results": {"doubts": ["The search met a form of the layer that lies 0.19 eV below the one that it was given, and its energies count from that."]}}, "SiO₂": "It wasn't calculated, since this layer isn't shown to stay at any of these temperatures, by any of the methods."}, "comparison": {"about": "These are calculated steps on ideal slabs, and no forecast of whether or where a film grows, even where the methods agree. A rule that we built on such steps called 22 of 50 published cases of selective deposition rightly (44%), where always saying “no selectivity” gets 25. What follows comes from the same states as the rates above. The precursor's uptake is how often an empty site gains it for at least a second. Where the bound molecule stays that long, every collision is assumed to count, less any that a calculated saddle before that state turns back. Otherwise it's the collisions times the chance of its likeliest reaction that leaves its central atom there. It has a range where a product can fall back or carry that atom off, or where the whole molecule, if it ignored its neighbours, would fill most sites but leaves within a second, as the further step that uses that state up takes a second or no time. Where r²SCAN+rVV10 has a by-product leave within that second, its calculated exit is the further step, and gives no range. By our own criterion the inhibitor stays where a lone molecule takes the layer's form within 100 s at 100 Pa, and then can't return to the gas within a second. A form that loses an H to a metal, or an acidic one to a bare metallic nitride's N or a metal's adsorbed O (whose hop to the metal is assumed), stays instead unless it's over 0.2 eV uphill in free energy, with that H adsorbed or gone as H₂ at 0.1 Pa, and always where we lack the H's energy. The layer is then taken to be complete, unless heat removes one of its molecules, or takes one over the top of a scission on a metal (other than a β hydrogen's), within a second, which may only thin it, and the precursor then has no rate. Nor has it where a form that wouldn't last crosses such a top, or loses one of two fragments other than H, sooner than it returns to the gas. Otherwise, where no form stays the surface is taken to be clean, though a few molecules may still break there, and where only another form does, whose layer wasn't calculated, the precursor has no rate. A layer is full by our own cut-off on what a further molecule gains, and a missing molecule's site is as it was before the inhibitor came. Further bonds, cross-links and reactions of a molecule's leftover ligands are left out, and only a few sorts of loss were searched. A form that has given off a by-product is assumed not to return, though on a hydroxylated oxide it might, by taking a neighbouring OH's proton.", "the_inhibitor's_fate": {"TiN(100)": {"note": "These leave out a possible way of decomposing, which wasn't searched.", "r²SCAN+rVV10": ["stays", "stays", "stays"], "rev-vdW-DF2": ["stays", "stays", "stays"], "optB88-vdW": ["stays", "stays", "stays"]}, "SiO₂": {"r²SCAN+rVV10": ["reacts too slowly to stay", "reacts too slowly to stay", "reacts too slowly to stay"], "rev-vdW-DF2": ["reacts too slowly to stay", "reacts too slowly to stay", "reacts too slowly to stay"], "optB88-vdW": ["reacts too slowly to stay", "reacts too slowly to stay", "reacts too slowly to stay"], "HSE06-D3(BJ)": ["reacts too slowly to stay", "reacts too slowly to stay", "reacts too slowly to stay"], "ωB97M-V": ["reacts too slowly to stay", "reacts too slowly to stay", "reacts too slowly to stay"]}}, "log10_of_the_precursor's_uptake_on_TiN(100)_over_that_on_SiO₂": {"without the inhibitor": {"r²SCAN+rVV10": [0.0, 0.0, 0.0], "rev-vdW-DF2": [0.0, 0.0, 0.0], "optB88-vdW": [0.0, 0.0, 0.0], "spread": [0.0, 0.0, 0.0]}}, "at_250_C": {"the inhibitor": "By r²SCAN+rVV10, on TiN(100) the inhibitor stays, and on SiO₂ it reacts too slowly to stay. On TiN(100) the layer's form lasts only if the H that it loses is carried off. On TiN(100) the layer may decompose far sooner than calculated, by a scission that wasn't searched.", "without the inhibitor": "By r²SCAN+rVV10, on TiN(100) the precursor binds by 4.4 eV and stays, and is assumed to be taken up at every collision, which is an upper limit, as any barrier on its way in is left out. On SiO₂ the precursor is taken up by reacting (O–H* + Mo(NtBu)₂(NMe₂)₂ → O–Mo(NtBu)₂(NMe₂)* + HNMe₂), at about 10^4 s⁻¹. On SiO₂ DFT didn't search for a barrier on the way to that path's start, so the rate may be too high. Its calculated uptake is within tenfold on the two by all 3 methods. It's over 1 s⁻¹ on both by all 3 methods."}}, "run_times": {"about": "Measured hours of all the calculations that this pair draws on, most of which other records share. A card is a GPU.", "programs": ["dft", "dft", "PET-MAD-S 1.6.0", "simple-dftd3 1.7"], "r²SCAN+rVV10": {"core_hours": 2935.43}, "rev-vdW-DF2": {"core_hours": 215.37}, "optB88-vdW": {"core_hours": 218.23}, "HSE06-D3(BJ)": {"core_hours": 0.19, "card_hours": 0.13}, "ωB97M-V": {"core_hours": 0.68, "card_hours": 0.23}, "searches, and other runs": {"core_hours": 1156.35, "card_hours": 0.26}}}